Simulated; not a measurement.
{"formula": "Ni2B", "space_group": "I4/mcm", "property": "surface energy and work function", "of": {"face": "(1 1 0)", "terminations": ["Ni, with 2 B at 0.56 Å beneath it as cut", "2 Ni, with Ni at 1.18 Å beneath it as cut"]}, "method": {"name": "r²SCAN on a slab", "program": "dft", "known_error": "In our r²SCAN tests, work functions were 0.2 eV too low on average and up to 0.7 (37 faces of 16 crystals), and five elements' mean surface energies within 21% of measurement; compounds' are untested."}, "notes": ["The slab has no spin, so any moment that Ni would take up at the face is left out.", "The surface stress is rough: in our test on one face of a metal, it went from 0.8 to 1.9 N/m with the mesh and the thickness.", "The cut breaks 61.3 Ni–Ni (2.35 to 2.69 Å) and 27.2 Ni–B (2.11 Å) bonds per nm², for the two new faces together.", "The slab's two sides differ, so its energy and stress are their means, and any pair of numbers is in the order of the terminations.", "The slab is bare and stoichiometric. A learned potential (PET-OMat) chose its cut and starting positions, from which r²SCAN relaxed it, with its middle held. A reconstruction may have been missed, and no other thickness was tried."], "caution": "The crystal's structure or ground state is in some doubt; see the notes after the results.", "values": {"mean_surface_energy_J_per_m2": 2.65, "work_function_eV": [4.73, 4.67], "mean_tensile_surface_stress_averaged_over_directions_N_per_m": 2.5, "outer_atoms_move_out_from_slab_middle_A": [{"Ni": -0.07}, {"Ni": -0.13}]}, "structure": {"cell": {"a": 4.927, "c": 4.215}, "sites": [["Ni", "8h", 0.169, 0.669, 0], ["B", "4a", 0, 0, 0.25]], "relaxed_in": "r²SCAN", "starting_structure": "a measured one from the Crystallography Open Database", "slab": {"atoms": 24, "thickness_A": 13.9, "surface_cell": {"a": 4.07, "b": 4.07, "gamma": 117.7}}}, "ground_state": {"method": "r²SCAN", "program": "dft", "energy_above_hull_meV_per_atom": 0, "magnetic_order": "none"}, "notes_on_the_results": {"notes": ["Another cut of this face gives 2.73 J/m².", "The remaining notes are on the crystal's structure and ground state.", "Learned potentials relaxed some other structures of this formula and put them higher, and DFT didn't calculate them, so one may still be lower."]}, "run_times": {"this_property": ["The learned potential PET-OMat, first guess at the structure, which DFT may not use (6 atoms): 10 s on 4 vCPUs (AMD EPYC).", "The learned potential PET-OMat, screening and relaxations of candidate slabs, 3 runs (at most 112 atoms): from 44 s (1 face) to 2.3 min (13 faces) on 16 vCPUs, summing to 3.9 min.", "r²SCAN relaxation in a fixed cell, 4 runs (cell with vacuum): from 63 s (24 atoms, 81 k-points, 4 steps) to 5.2 min (48 atoms, 45 k-points, 5 steps) on 16 vCPUs (AMD EPYC), summing to 11 min.", "r²SCAN single point, 5 runs: from 52 s (24 atoms, 196 k-points, cell with vacuum) to 1.9 min (30 atoms, 196 k-points, cell with vacuum) on 16 vCPUs, summing to 6.9 min.", "r²SCAN single point, 3 runs (6 atoms): from 31 s (3,724 k-points) to 2.4 min (4,284 k-points) on 4 vCPUs, summing to 3.4 min.", "Together these used 6.1 vCPU-hours.", "These runs were for 4 cuts of its faces together."]}}